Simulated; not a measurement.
{"material": "amorphous Ho₀.₇Si₀.₃O₁.₆₅ on GaN", "family": "amorphous insulators on GaN and silicon carbide", "design": {"channel": "GaN", "host": "Ho", "guest": "Si", "share": 0.3, "nitrogen": 0}, "what": "one cell of amorphous Ho₀.₇Si₀.₃O₁.₆₅", "formula": "Ho28O66Si12", "method": "Quenched from the melt with the learned potential PET-MAD, which also gave the vibrations, and relaxed with its cell in r²SCAN (our DFT code). The gap with vibrations is from one snapshot, so its difference from the gap at rest is noisy. A gap is at Γ. It passes over one filled level for every 20 anions, and up to as many empty ones that are spread over fewer than ten atoms. The optical permittivity is from r²SCAN in VASP.", "check_against_measurements": {"summary": "Barriers for holes were compared with 18 photoemission values from three groups, mostly of simple oxides on GaN. A change of insulator within one group's values was 0.63 eV off, against 1.03 eV for predicting no change, but among the metal oxides alone it was hardly better than predicting no change. Barriers for electrons failed the same check (1.6 eV off, no better than no change), and oxynitrides, the interface's own dipole and the other properties are unchecked.", "properties": {"barrier for holes": {"bar": "missed, with an error in a change of 0.63 eV, where 0.5 was allowed and predicting no change gives 1.03", "least_change_taken_as_resolved": "0.65 eV"}}, "failed": {"barrier for electrons": "an error in a change of 1.63 eV, against a bar of 0.50 and 1.60 for predicting no change"}}, "known_limit": "Against 12 measured cases on GaN and SiC, ten of this method's conduction edges were within about 0.8 eV, as often high as low. MgO's was about 3 eV too low, and that of an oxide of Al and Ti 1.5 eV too high. So a change in the barrier for electrons between insulators was no better than predicting none. Where our DFT code holds a lanthanide's 4f shell in the core, it uses pslibrary's PAW files with an added f projector. That projector was set by agreement with VASP, so a repeat in VASP isn't wholly independent.", "caveats": ["The learned potential treated Ho as Y. DFT has Ho with its 4f shell in the core, so the edges leave out any 4f levels.", "By our own rule, a cell is partly crystallised if its cations' strongest Bragg peak is over half a perfect crystal's. Glassy ones have 0.15 to 0.4 of it, and some lie between.", "The hybrid's gaps of these glasses can miss those of real films by about 2 eV either way. Silica's is 9.9 eV against a measured 8.9 (Afanas'ev and Stesmans, 2000), and MgO's barriers on GaN are 2.3 eV for holes and 0.1 for electrons, against a measured 1.2 and 2.8 (Supardan and colleagues, 2019)."], "quench_ps": 13.8, "partly_crystallised": false, "density_g_cm3": 6.84, "optical_permittivity_zz": 3.325, "gap_ev": {"r2scan": 4.383, "hse06": 5.418, "dielectric_dependent_pbe0": 6.629, "dielectric_dependent_pbe0_with_vibrations": 6.474}, "cations": {"Ho": {"anions_around": 6.821, "median_bond_angstrom": 2.304}, "Si": {"anions_around": 4.083, "median_bond_angstrom": 1.637}}, "largest_force_left_ev_angstrom": 0.041, "structure_from_learned_potential": {"lattice_angstrom": [[11.423, 0.0, 0.0], [0.0, 11.423, 0.0], [0.0, 0.0, 11.423]], "sites_fractional": [["O", 0.8882, 0.6333, 0.7216], ["O", 0.6164, 0.4465, 0.2201], ["O", 0.1134, 0.707, 0.0071], ["O", 0.6627, 0.9332, 0.6923], ["O", 0.8469, 0.5941, 0.2574], ["O", 0.3668, 0.5925, 0.6685], ["Si", 0.5994, 0.3078, 0.2011], ["Si", 0.9182, 0.5778, 0.589], ["Ho", 0.4944, 0.2665, 0.489], ["O", 0.7878, 0.8092, 0.1669], ["Ho", 0.4789, 0.4782, 0.7924], ["O", 0.9688, 0.4428, 0.6022], ["O", 0.7756, 0.0818, 0.9353], ["Si", 0.5682, 0.6893, 0.9364], ["Si", 0.5789, 0.0472, 0.7011], ["O", 0.6396, 0.0103, 0.1323], ["Ho", 0.1569, 0.0622, 0.9638], ["Si", 0.2808, 0.412, 0.3384], ["O", 0.6062, 0.5529, 0.9642], ["O", 0.6139, 0.6908, 0.3079], ["Ho", 0.9512, 0.2824, 0.4613], ["Ho", 0.213, 0.5874, 0.1207], ["Ho", 0.5723, 0.1265, 0.9892], ["O", 0.8897, 0.3891, 0.3132], ["O", 0.5252, 0.7252, 0.5665], ["O", 0.1371, 0.7332, 0.7027], ["Ho", 0.7983, 0.7682, 0.3692], ["O", 0.3079, 0.7092, 0.4896], ["O", 0.9777, 0.8379, 0.3215], ["O", 0.0408, 0.5506, 0.1823], ["Ho", 0.7011, 0.7385, 0.6592], ["O", 0.0768, 0.2123, 0.5888], ["O", 0.347, 0.1734, 0.5756], ["O", 0.3459, 0.525, 0.2751], ["Si", 0.2005, 0.8601, 0.694], ["O", 0.1834, 0.2623, 0.8742], ["Ho", 0.698, 0.2993, 0.7025], ["O", 0.1956, 0.7495, 0.2457], ["O", 0.5074, 0.3289, 0.672], ["Ho", 0.8652, 0.2501, 0.0254], ["O", 0.8568, 0.1131, 0.7089], ["O", 0.0268, 0.6424, 0.5212], ["O", 0.2891, 0.4056, 0.744], ["Si", 0.9212, 0.4698, 0.1963], ["Ho", 0.2055, 0.1158, 0.4878], ["Ho", 0.7432, 0.0997, 0.263], ["Ho", 0.0177, 0.024, 0.2689], ["O", 0.0847, 0.4644, 0.8077], ["O", 0.4425, 0.0202, 0.7248], ["O", 0.8893, 0.0981, 0.4052], ["Si", 0.2379, 0.8852, 0.2167], ["O", 0.35, 0.0944, 0.9502], ["Ho", 0.4681, 0.6093, 0.3969], ["Ho", 0.182, 0.5341, 0.619], ["O", 0.9888, 0.1354, 0.8902], ["O", 0.541, 0.4566, 0.4603], ["O", 0.6117, 0.1193, 0.5789], ["O", 0.2072, 0.3788, 0.2138], ["O", 0.3468, 0.2921, 0.3676], ["O", 0.6666, 0.492, 0.742], ["O", 0.7954, 0.5969, 0.5149], ["O", 0.5853, 0.7524, 0.0637], ["Ho", 0.006, 0.2838, 0.7499], ["Ho", 0.4, 0.9028, 0.8703], ["O", 0.0906, 0.2095, 0.3275], ["O", 0.8697, 0.6908, 0.978], ["O", 0.7731, 0.3136, 0.5284], ["O", 0.2045, 0.4559, 0.4483], ["Si", 0.8776, 0.0559, 0.8384], ["O", 0.482, 0.2505, 0.1484], ["Ho", 0.5646, 0.8685, 0.224], ["Si", 0.1096, 0.2741, 0.2019], ["O", 0.564, 0.9459, 0.929], ["Si", 0.2033, 0.4052, 0.8568], ["O", 0.1897, 0.9276, 0.8197], ["O", 0.1428, 0.9381, 0.1203], ["O", 0.1684, 0.1812, 0.1145], ["O", 0.6293, 0.2503, 0.3298], ["Ho", 0.1284, 0.7846, 0.4369], ["O", 0.6965, 0.2476, 0.1125], ["O", 0.8413, 0.3394, 0.844], ["Ho", 0.0093, 0.7435, 0.8533], ["O", 0.2018, 0.9595, 0.3387], ["Ho", 0.3318, 0.2828, 0.0481], ["O", 0.602, 0.1518, 0.7981], ["O", 0.6742, 0.7359, 0.8517], ["O", 0.4405, 0.7017, 0.8827], ["O", 0.8345, 0.4598, 0.078], ["O", 0.9008, 0.1007, 0.1504], ["Ho", 0.7393, 0.8829, 0.9879], ["Ho", 0.6943, 0.6057, 0.142], ["Ho", 0.972, 0.7321, 0.1449], ["Ho", 0.3812, 0.2095, 0.7614], ["O", 0.9072, 0.9165, 0.855], ["Ho", 0.7941, 0.5304, 0.8769], ["O", 0.1623, 0.9305, 0.5771], ["O", 0.3751, 0.8888, 0.188], ["O", 0.2563, 0.4583, 0.9775], ["O", 0.8216, 0.8316, 0.5476], ["O", 0.4537, 0.3174, 0.9092], ["Si", 0.3902, 0.7173, 0.6084], ["Ho", 0.7213, 0.4491, 0.4049], ["O", 0.342, 0.8259, 0.6873], ["Ho", 0.7783, 0.0121, 0.5439], ["O", 0.688, 0.9419, 0.3666], ["O", 0.0012, 0.3372, 0.1374]]}, "structure_after_r2scan": {"lattice_angstrom": [[11.629, 0.173, 0.042], [0.173, 11.026, -0.025], [0.042, -0.025, 11.384]], "sites_fractional": [["O", 0.8843, 0.6301, 0.7212], ["O", 0.6142, 0.4517, 0.2225], ["O", 0.1023, 0.7038, 0.0112], ["O", 0.6637, 0.9291, 0.6906], ["O", 0.8415, 0.592, 0.2589], ["O", 0.3715, 0.5936, 0.6684], ["Si", 0.6005, 0.3086, 0.2007], ["Si", 0.9197, 0.5727, 0.5888], ["Ho", 0.4922, 0.2668, 0.4895], ["O", 0.7821, 0.8103, 0.1667], ["Ho", 0.4787, 0.4829, 0.7946], ["O", 0.961, 0.43, 0.6032], ["O", 0.7769, 0.0831, 0.9328], ["Si", 0.57, 0.6912, 0.9364], ["Si", 0.5805, 0.0478, 0.7011], ["O", 0.6444, 0.0123, 0.1277], ["Ho", 0.1551, 0.0653, 0.965], ["Si", 0.2876, 0.4104, 0.3387], ["O", 0.6089, 0.5494, 0.9652], ["O", 0.6172, 0.6926, 0.3094], ["Ho", 0.9442, 0.2736, 0.4636], ["Ho", 0.2032, 0.5843, 0.1301], ["Ho", 0.5804, 0.1347, 0.9853], ["O", 0.8831, 0.3795, 0.3129], ["O", 0.5254, 0.7275, 0.5629], ["O", 0.1428, 0.7312, 0.7087], ["Ho", 0.7983, 0.7665, 0.3686], ["O", 0.3102, 0.7116, 0.4887], ["O", 0.9776, 0.832, 0.3192], ["O", 0.0331, 0.5508, 0.1886], ["Ho", 0.6984, 0.7302, 0.6562], ["O", 0.074, 0.2058, 0.5886], ["O", 0.343, 0.183, 0.5766], ["O", 0.3512, 0.5212, 0.2694], ["Si", 0.2013, 0.8624, 0.6962], ["O", 0.1736, 0.2621, 0.8694], ["Ho", 0.697, 0.3019, 0.6989], ["O", 0.2039, 0.7463, 0.2512], ["O", 0.5059, 0.3325, 0.6721], ["Ho", 0.8663, 0.2504, 0.024], ["O", 0.8548, 0.1126, 0.7051], ["O", 0.0304, 0.6365, 0.5279], ["O", 0.2881, 0.4118, 0.7537], ["Si", 0.9179, 0.4652, 0.1986], ["Ho", 0.207, 0.1168, 0.4885], ["Ho", 0.7502, 0.0975, 0.2571], ["Ho", 0.0199, 0.0208, 0.2709], ["O", 0.0826, 0.4768, 0.8077], ["O", 0.4462, 0.0251, 0.724], ["O", 0.8896, 0.091, 0.402], ["Si", 0.2444, 0.8859, 0.223], ["O", 0.3451, 0.0982, 0.9484], ["Ho", 0.4672, 0.6136, 0.3872], ["Ho", 0.1937, 0.5393, 0.6252], ["O", 0.9864, 0.1336, 0.8873], ["O", 0.5385, 0.4584, 0.4582], ["O", 0.6083, 0.1198, 0.5767], ["O", 0.1997, 0.386, 0.224], ["O", 0.352, 0.2823, 0.358], ["O", 0.6626, 0.5008, 0.7359], ["O", 0.8002, 0.5921, 0.5119], ["O", 0.5859, 0.7566, 0.0637], ["Ho", 0.0052, 0.2865, 0.7484], ["Ho", 0.4013, 0.911, 0.8687], ["O", 0.0891, 0.2081, 0.3303], ["O", 0.8639, 0.6892, 0.977], ["O", 0.7672, 0.3076, 0.5246], ["O", 0.2232, 0.4593, 0.4555], ["Si", 0.8783, 0.0539, 0.8348], ["O", 0.4883, 0.2528, 0.1427], ["Ho", 0.569, 0.8745, 0.226], ["Si", 0.1113, 0.2755, 0.2056], ["O", 0.5639, 0.9503, 0.9258], ["Si", 0.196, 0.4088, 0.8613], ["O", 0.1935, 0.9366, 0.8196], ["O", 0.1558, 0.941, 0.1225], ["O", 0.1768, 0.1847, 0.1164], ["O", 0.6291, 0.2462, 0.3282], ["Ho", 0.1282, 0.7806, 0.4363], ["O", 0.7006, 0.2494, 0.1119], ["O", 0.8384, 0.3405, 0.8415], ["Ho", 0.0064, 0.7299, 0.852], ["O", 0.1981, 0.9592, 0.3447], ["Ho", 0.3354, 0.2797, 0.0504], ["O", 0.6069, 0.1555, 0.7958], ["O", 0.6748, 0.7341, 0.8508], ["O", 0.4452, 0.7036, 0.8808], ["O", 0.834, 0.4574, 0.0787], ["O", 0.9069, 0.0941, 0.1455], ["Ho", 0.7383, 0.882, 0.9851], ["Ho", 0.6952, 0.6064, 0.1415], ["Ho", 0.9613, 0.7302, 0.142], ["Ho", 0.3784, 0.2153, 0.7607], ["O", 0.9073, 0.9091, 0.8512], ["Ho", 0.7875, 0.5331, 0.8744], ["O", 0.1601, 0.9296, 0.5769], ["O", 0.381, 0.8899, 0.2044], ["O", 0.2465, 0.4546, 0.9854], ["O", 0.818, 0.8278, 0.5466], ["O", 0.4526, 0.3198, 0.9101], ["Si", 0.3933, 0.7204, 0.6051], ["Ho", 0.7173, 0.4489, 0.4037], ["O", 0.342, 0.8312, 0.6869], ["Ho", 0.7745, 0.0132, 0.5409], ["O", 0.6907, 0.9455, 0.3656], ["O", 0.0016, 0.3342, 0.1381]]}, "run_times": ["r²SCAN and HSE06 on the channel's crystal in our DFT code (4 atoms): 11 s on 16 vCPUs (Intel Xeon).", "melt, quench and vibrations of the glass with PET-MAD, 6 runs (106 atoms): 1,112 to 1,254 s each on 4 vCPUs (Intel Xeon).", "r²SCAN relaxation of the glass in our DFT code, 6 runs (106 atoms): 149 to 570 s each on 16 vCPUs (Intel Xeon).", "levels of the glass in our DFT code, once with HSE06 and twice with dielectric-dependent PBE0, 6 runs (106 atoms): 219 to 555 s each on 16 vCPUs (AMD EPYC, Intel Xeon).", "melt and quench of the insulator on the channel with PET-MAD, 10 runs (283 atoms): 516 to 6,582 s each on 16 vCPUs (AMD EPYC, Intel Xeon).", "r²SCAN relaxation of the stack in our DFT code, 10 runs (373 atoms): 454 to 994 s each on 16 vCPUs (Intel Xeon)."]}